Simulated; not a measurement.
{"formula": "As2Se3", "space_group": "C2/m", "property": "point defect", "of": {"defect": "As on Se's site", "site": ["Se", "4i", 0.2728, 0, 0.3346]}, "method": {"name": "r²SCAN+rVV10 supercell at one k-point, searched from several starting structures in PBEsol, corrected for its size, and set against HSE06's band edges, with the energies of the states that are stable or nearly so from a larger supercell of 100 atoms", "program": "VASP 6.6.1, with our DFT code for the band edges and the permittivity, and pydefect 0.10.1 for the correction", "known_error": "This sort of defect wasn't checked systematically, but donors' levels deeper than 0.1 eV were 0.4 eV from measured ones on average, and anion vacancies' 0.6 eV; formation energies were 0.5 eV off for Schottky and Frenkel pairs, nearly all in halides, and a like calculation of neutral oxygen vacancies was 0.8 eV off; those tests had no larger supercell."}, "notes": ["Only the nearest neighbours are listed, so longer bonds may be left out. An element's sites are numbered in the order in which the structure lists them.", "The remaining notes are on the crystal's structure and ground state.", "The measured crystal that matches it was made under high pressure, and may be only metastable at normal pressure.", "A real form can lie above another if it is made at high pressure or temperature. DFT can also misrank two forms, as r²SCAN puts rutile above anatase, and hcp Co above bcc."], "caution": "Some of these results are doubtful; see the notes after them.", "structure": {"cell": {"a": 13.679, "b": 3.734, "c": 9.503, "beta": 94.74}, "sites": [["As", "4i", 0.1154, 0, 0.4328], ["As", "4i", 0.2955, 0, 0.8623], ["Se", "4i", 0.1309, 0, 0.9661], ["Se", "4i", 0.2728, 0, 0.3346], ["Se", "4i", 0.4665, 0, 0.7111]], "relaxed_in": "r²SCAN+rVV10", "starting_structure": "a measured one from the Crystallography Open Database"}, "values": {"host_band_gap_eV": 1.06, "stable_charges": [1, -1], "further_charges_may_be_stable": true, "transition_levels": [{"charges": "+1/-1", "above_valence_band_eV": 0.2, "below_conduction_band_eV": 0.86}], "formation_energy_with_fermi_level_at_valence_band_top_eV": {"+1": 0.67, "0": 1.05, "-1": 1.06}, "formation_energy_with_fermi_level_in_mid_gap_eV": 0.53, "growth_for_these_energies": {"favours_the_defect": "most", "chemical_potentials_from_elements_at_0_K_eV": {"As": -0.04, "Se": -0.18}, "in_equilibrium_with": ["solid As₄Se₄ from the Materials Project"]}, "opposite_growth": {"chemical_potentials_from_elements_at_0_K_eV": {"As": -0.31, "Se": 0.0}, "in_equilibrium_with": ["elemental Se"], "adds_to_formation_energy_eV": 0.45}}, "ground_state": {"method": "r²SCAN+rVV10", "program": "our DFT code", "energy_above_hull_meV_per_atom": 14, "magnetic_order": "none"}, "notes_on_the_results": {"notes": ["Charges from +1 to −1 were calculated, in a supercell of 50 atoms whose images lie 9.5 Å apart. There, at one mean-value k-point, away from Γ, VASP relaxed 59 defect structures with PBEsol, and then, with r²SCAN+rVV10, the best at each charge that the defect held. A relaxation stops, often at its first step in the second functional, once it is predicted to gain under 4 meV more in the first or 8 meV in the second, and that gain is counted. One that runs out of steps may have up to 50 meV left. The size correction (after Kumagai and Oba) uses a static permittivity of 13 to 99 by axis. Each of three sites of Se had its own search through the charges. The numbers here are for the site Se2, on which the defect costs least in r²SCAN+rVV10, to within 0.05 eV, at a charge of +1.", "Aligned by the mean electrostatic potential, HSE06's valence-band top lies 0.13 eV below r²SCAN+rVV10's, and its conduction-band bottom 0.18 eV above r²SCAN+rVV10's, whose gap is 0.75 eV with the supercell's settings. Unless it is said below, a deep level stays put while those edges move, so its depth changes by that edge's shift.", "With r²SCAN+rVV10, VASP also relaxed the states that are stable or nearly so in a larger supercell, of 100 atoms whose images lie 13.7 Å apart, and corrected them likewise. That changed their energies by +0.16 eV at +1, +0.06 eV at 0 and +0.04 eV at −1. The results include those changes, while the structures and any other state's energy are the first cell's. Counting from the valence-band top, the first cell alone gave (+1/−1) at 0.26 eV.", "The level (+1/−1) takes more than one electron at once (negative U), and there the charge 0 lies 0.18 eV higher.", "At a charge of −1, it has 3 As at 2.46 to 2.58 Å, where Se had 3 As at 2.42 to 2.75 Å. At a charge of +1, it has 1 Se at 2.45 Å and 2 As at 2.52 to 2.58 Å, where Se had 3 As at 2.42 to 2.75 Å, and lies 0.7 Å off the site.", "The levels on the other sites are only for information, and are from r²SCAN+rVV10's energies in the first supercell, counted from HSE06's valence-band top. On Se3 it costs 0.19 eV less in mid-gap, and has (+1/−1) at 0.07 eV. On Se1 it costs 0.05 eV more in mid-gap, and has (+1/−1) at 0.27 eV.", "A separate search, for the crystal's doping limits, found this defect lower in the first supercell, with a formation energy at the valence-band top of 0.84 eV at a charge of −1, though perhaps on another site. So a stable charge or a level may be missing or wrong here.", "The remaining notes are on the crystal's structure and ground state.", "The crystal lies 14 meV per atom above another structure of this formula, a measured one (COD 9011471) in space group P2_1/c, whose strongest bonds, judged by their lengths, form layers.", "At its size, the gap in r²SCAN+rVV10 is typically 20 to 40% too narrow, by our tests, and can be under half the real one."]}, "run_times": {"this_property": ["Our DFT code, r²SCAN single point, 2 runs (10 atoms): 6 s (40 k-points) and 14 s (160 k-points) on 4 vCPUs (AMD EPYC).", "Our DFT code, r²SCAN single point with band energies, 2 runs (10 atoms, 108 k-points): 7 s (bands at 67 k-points) and 11 s (bands at 157 k-points) on 16 vCPUs (AMD EPYC).", "Our DFT code, r²SCAN single point with band energies, 5 runs (10 atoms): from 9 s (108 k-points, bands at 10 k-points) to 18 s (108 k-points, bands at 55 k-points) on 4 vCPUs (AMD EPYC), summing to 65 s.", "Our DFT code, HSE06 single point with band energies (10 atoms, 81 k-points, bands at 13 k-points): 4.7 min on 16 vCPUs (AMD EPYC).", "Our DFT code, r²SCAN DFPT Γ-point phonons, permittivity and Born charges with their ground state (10 atoms, 108 k-points, 450-point k-mesh for the density and further k-points of its own for the field's response): 3.0 min on 16 vCPUs (AMD EPYC).", "pydefect, finite-size charge corrections, 59 runs: 2 to 4 s each on 4 vCPUs, summing to 2.8 min.", "Its runs, timed or not, include those on the perfect crystal, and any on an element, but not those behind its hull of competing phases."]}}